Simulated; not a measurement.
{"formula": "NaCeCu2F8", "space_group": "I422", "property": "orbital make-up of the electronic states", "method": {"name": "r²SCAN+U (U = 1 eV on Ce), with Löwdin's projections of the states", "program": "dft", "known_error": "We haven't tested it with a U on an f shell, and without a U another choice of orbitals often changes a share by 10 to 60% of itself, and typically moves a centre by 0.1 eV, or by 0.3 for an early metal's d and 0.7 for a metal's p."}, "notes": ["The DFT code projects the states on free atoms' orbitals, made orthogonal by Löwdin's method, and our own script averages over energy, so counts and shares are approximate.", "A shell's centre is the mean energy of the middle 80% of its filled states, over all its element's atoms, and its marks are the means around their 10% and 90% points. Its count includes its share of the bonds, so a formally empty shell has one too.", "What a shell has below the lowest energy that is counted, as in the 2s bands of N, O and F, is left out, so its count can be short.", "Energies are from the valence-band top, and states are counted down to −12 eV. A shell may have gaps between its marks, so its centre is a mean and needn't be a level. Weight in a distant band can pull a mark far out, and the centre too.", "The U lowers the filled states of the shell that it acts on and raises the empty ones, so these figures depend on its size.", "The shares of the highest filled and the lowest empty state are means over any states that are degenerate with them. Those within 0.3 eV can differ, since a flatter band nearby can outweigh that state.", "The rest of the states lies in shells that aren't named, such as most elements' outer s, or in no orbital, as between the atoms. Most metals' empty p shells aren't projected on, so their neighbours' counts and shares take in part of that weight.", "The d shell of Ce is wide enough to take in part of the neighbours' states, so its weight in the filled states can be too high.", "These states are calculated without spin–orbit coupling, which would split Ce 4f.", "The remaining notes are on the crystal's structure and ground state.", "r²SCAN+U can choose the wrong magnetic order, or give one to a crystal that really has none."], "caution": "The crystal's structure or ground state is in some doubt; see the notes after the results.", "structure": {"cell": {"a": 5.465, "c": 10.501}, "sites": [["Na", "2a", 0, 0, 0], ["Ce", "2b", 0, 0, 0.5], ["Cu", "4d", 0, 0.5, 0.25], ["F", "16k", 0.1734, 0.3194, 0.624]], "relaxed_in": "r²SCAN+U (U = 1 eV on Ce)", "starting_structure": "a guess, made by putting other elements into another crystal's structure, and relaxing or resizing it with learned potentials"}, "values": {"filled_shells": {"Ce 5d": {"electrons_per_atom": 1.0, "centre_eV": -6.17, "lower_mark_eV": -7.3, "upper_mark_eV": -4.1}, "Ce 4f": {"electrons_per_atom": 1.1, "centre_eV": -0.57, "lower_mark_eV": -5.3, "upper_mark_eV": 0.0}, "Cu 3d": {"electrons_per_atom": 9.2, "centre_eV": -3.26, "lower_mark_eV": -6.3, "upper_mark_eV": -2.2}, "F 2p": {"electrons_per_atom": 5.6, "centre_eV": -5.43, "lower_mark_eV": -6.9, "upper_mark_eV": -3.8}}, "shares_within_0.3_eV_of_the_valence_band_top_percent": {"Ce 4f": 85, "Cu 3d": 10, "F 2p": 3, "the rest": 1}, "shares_within_0.3_eV_of_the_conduction_band_bottom_percent": {"Cu 3d": 69, "F 2p": 21, "Ce 4f": 7, "Ce 5d": 1, "the rest": 3}, "shares_of_the_highest_filled_state_percent": {"Ce 4f": 93, "Cu 3d": 4, "F 2p": 3, "the rest": 1}, "shares_of_the_lowest_empty_state_percent": {"Cu 3d": 75, "F 2p": 20, "Ce 5d": 2, "Ce 4f": 1, "the rest": 3}}, "ground_state": {"method": "r²SCAN+U", "program": "dft", "energy_above_hull_meV_per_atom": 5, "magnetic_order": "antiferromagnetic"}, "notes_on_the_results": {"notes": ["The remaining notes are on the crystal's structure and ground state.", "An order of the f orbitals shifts atoms by up to 0.02 Å, which is averaged out in the structure that is given.", "The electrons with a U may settle in several states, and this is the lowest that a search found in this cell.", "The crystal has moments on Cu, which has no U, and in our tests on such compounds so narrow a gap in r²SCAN+U was typically a seventh of HSE06's."]}, "run_times": {"this_property": ["r²SCAN+U single point with density of states (24 atoms, 100 k-points, 567-point k-mesh for the density of states, spin-polarised): 5.3 min on 16 vCPUs (Intel Xeon)."]}}